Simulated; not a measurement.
{"formula": "IrSb3", "space_group": "Im-3", "property": "relaxed structure and ground state", "method": {"name": "PBE0", "program": "dft", "in_general": "The crystal is relaxed with density functional theory in a plane-wave PAW code, using PBE0, a hybrid functional with a quarter of exact exchange, with spin. DFT starts from a learned potential's guess (PET-MAD or PET-OMat) where that lies near the starting structure, and from the starting structure too where the guess goes far. A few collinear magnetic orders are tried wherever a moment survives, and the relaxation keeps the starting symmetry unless such an order lowers it. All this is at 0 K, for perfectly ordered crystals, without zero-point energy, spin–orbit coupling, a Hubbard U or long-range dispersion forces. Here r²SCAN relaxes each crystal first and searches its magnetic orders. PBE0 then relaxes it again on a coarser k-mesh, and its energy is corrected to the usual mesh by the change that r²SCAN shows between the two. In HSE06, where we tested it, that leaves an error of about 2 meV per atom in an insulator, and up to 20 in a metal. Where both functionals give a crystal no moments and a gap of over 0.15 eV, and r²SCAN shows that the coarser mesh displaces its structure, that is corrected in the same way."}, "values": {"volume_Å3_per_atom": 24.9, "density_g_per_cm3": 9.3, "formation_energy_eV_per_atom": -0.527, "band_gap_eV": 1.32, "least_direct_gap_eV": 1.32, "magnetic_order": "none"}, "structure": {"cell": {"a": 9.27}, "sites": [["Ir", "8c", 0.25, 0.25, 0.25], ["Sb", "24g", 0, 0.1531, 0.3405]], "relaxed_in": "PBE0", "starting_structure": "a measured one from the Crystallography Open Database", "before_relaxation": {"space_group": "Im-3", "cell": {"a": 9.249}, "sites": [["Ir", "8c", 0.25, 0.25, 0.25], ["Sb", "24g", 0, 0.157, 0.343]]}}, "measured": ["Measured at an unlisted temperature: a = 9.249 Å (Kjekshus and Pedersen, Acta Crystallographica 14, 1065, 1961; COD 2310426). The relaxed volume is 0.7% larger. In the measured cell, the relaxed fractional coordinates put every atom within 0.05 Å of its measured place."], "notes_on_the_results": {"notes": ["Relaxed IrSb₃: space group Im-3, 16 atoms in the primitive cell, 24.90 Å³ per atom, 9.30 g/cm³", "Neighbours: Ir has 6 Sb at 2.62 Å [octahedron, angles 85 to 95°]. Sb has 2 Ir at 2.62 Å and 2 Sb at 2.84 and 2.96 Å.", "Formation energy: −0.527 eV per atom, from fcc Ir (space group Fm-3m) and rhombohedral Sb (space group R-3m).", "Magnetism: no moments. No lower state with moments came from a search in r²SCAN, or from a start with high spins in PBE0.", "r²SCAN had relaxed the crystal to 25.35 Å³ per atom.", "Band gap (PBE0): 1.32 eV, direct, at Γ. On this structure r²SCAN's gap is 0.41 eV, and direct."]}, "run_times": {"this_calculation": ["r²SCAN single point, 7 runs (16 atoms): from 5 s (3×3×3 k-mesh, light settings) to 14 s (128 k-points) on 4 vCPUs (AMD EPYC), summing to 65 s.", "r²SCAN relaxation (16 atoms, 4×4×4 k-mesh, 5 steps): 4 s on 16 vCPUs (AMD EPYC).", "PBE0 single point, 3 runs (16 atoms): from 20 s (32 k-points) to 1.8 min (3×3×3 k-mesh, spin-polarised) on 16 vCPUs, summing to 2.5 min.", "PBE0 single point (16 atoms, 3×3×3 k-mesh, spin-polarised): 1.8 min on 16 vCPUs (AMD EPYC).", "PBE0 relaxation (16 atoms, 3×3×3 k-mesh, 5 steps): 2.0 min on 16 vCPUs (AMD EPYC).", "r²SCAN single point with band energies, 2 runs (16 atoms, 4×4×4 k-mesh): 11 s (bands at 2 k-points) and 19 s (bands at 23 k-points) on 4 vCPUs.", "PBE0 single point with band energies (16 atoms, 32 k-points, bands at 1 k-point): 48 s on 16 vCPUs (AMD EPYC).", "Together these used 2.0 vCPU-hours."]}}